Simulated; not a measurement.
{"formula": "CuPdP2O7", "space_group": "C2/c", "property": "a calculation that gave no result", "of": {"calculation": "magnetocrystalline anisotropy", "settings": {"functional": "r2SCAN", "self-consistent": false}}, "method": {"name": "magnetocrystalline anisotropy, for the crystal as relaxed in r²SCAN+U (U = 3 eV on Cu)", "program": "dft"}, "notes": ["The remaining notes are on the crystal's structure and ground state.", "In our tests on ten oxides and oxychlorides of divalent Cu, the gap in r²SCAN with a U missed measured ones by 0.4 eV on average, and was from 1.0 too narrow to 0.4 too wide.", "r²SCAN+U can choose the wrong magnetic order, or give one to a crystal that really has none.", "Where Cu is beyond divalent, the gap and the moments can be false: r²SCAN with a U gave both to LaCuO₃, whose films are paramagnetic metals (Wang et al., arXiv:2504.07369, 2025)."], "caution": "The crystal's structure or ground state is in some doubt; see the notes after the results.", "structure": {"cell": {"a": 12.959, "b": 5.145, "c": 8.156, "beta": 99.4}, "sites": [["Cu", "4c", 0.25, 0.25, 0], ["Pd", "4a", 0, 0, 0], ["P", "8f", 0.1114, 0.3716, 0.2657], ["O", "4e", 0, 0.5137, 0.25], ["O", "8f", 0.1126, 0.265, 0.0872], ["O", "8f", 0.1154, 0.159, 0.3957], ["O", "8f", 0.1941, 0.4238, 0.8006]], "relaxed_in": "r²SCAN+U (U = 3 eV on Cu)", "starting_structure": "a guess, made by putting other elements into another crystal's structure, and relaxing or resizing it with learned potentials"}, "ground_state": {"method": "r²SCAN+U", "program": "dft", "energy_above_hull_meV_per_atom": 0, "magnetic_order": "ferromagnetic", "kind_of_order_is_decided_in_this_method": false}, "notes_on_the_results": {"notes": ["The anisotropy is not settled, since second variation couldn't be solved, and self-consistent runs alone aren't made for an order of so low a symmetry. The finest k-mesh has 36 points, with a smearing of 0.05 eV.", "The remaining notes are on the crystal's structure and ground state.", "The magnetic order is undecided, since the lowest states are too close to rank with confidence.", "The gap depends on the order: in r²SCAN+U and on the same k-points, another state, with opposed spins and no net moment, has a gap that is 0.16 eV wider."]}, "run_times": {"this_calculation": ["r²SCAN single point with force-theorem magnetic anisotropy, stopped by an error (22 atoms, 36 k-points, spin-polarised): 28 s on 16 vCPUs (AMD EPYC).", "r²SCAN single point (22 atoms, 36 k-points, spin-polarised): 41 s on 4 vCPUs (AMD EPYC).", "pymatgen, Ewald sums of magnetic dipoles: 1 s on 4 vCPUs (AMD EPYC).", "Together these used 10 vCPU-minutes."]}}